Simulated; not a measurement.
{"formula": "Co2NiSb6", "space_group": "P-31m", "property": "relaxed structure and formation energy", "method": {"name": "r²SCAN", "program": "dft", "known_error": "On compounds other than oxides and halides in our tests, it missed measured formation enthalpies by 0.06 eV per atom and volumes by 1.6% on average. Its competing phases and elements may have used any of our builds. Put on one zero, their energies agreed within 0.13 meV per atom in nine of ten, but about one magnetic run in fifty ended in another state."}, "notes": ["A learned potential took the relaxation's first steps, and DFT finished it. No distortion of lower symmetry was looked for, except any that an order of spins or orbitals brings, so the crystal may be unstable against one.", "The values with spin–orbit coupling rest on a further run, with no atom moved. All the others leave it out.", "The hull is built from a list of measured and predicted phases of these elements, in the same method. Most of those were relaxed by a learned potential and then loosely by DFT, which in a few left the potential's cell as it was.", "In our tests the cohesive energies of 22 transition metals missed by 0.4 eV per atom on average, and a compound carries its elements' errors in proportion.", "The states at the Fermi level are averaged over about 0.1 eV.", "Our list of phases has no other structure of this formula, so none was compared.", "r²SCAN puts the magnetic metals Cr, Fe and Co too low in energy beside many of their compounds, so one that has been made can seem unstable, most of all where that element is among its competing phases. In our tests, the formation energies of CoSb, Co₂P, Zr₂Co, HfCo₂, FeGe, FeSi and Cr₃Si lay about 0.1 to 0.2 eV per atom above measured ones, but those of Pt's alloys with Cr or Fe (CrPt₃, FePt, FePt₃ and Fe₃Pt) lay about as far below."], "values": {"formation_energy_eV_per_atom": -0.055, "energy_above_hull_meV_per_atom": 107, "cohesive_energy_eV_per_atom": 3.32, "band_gap_eV": 0.0, "states_at_fermi_level_per_eV_per_atom": 0.48, "unenhanced_sommerfeld_coefficient_mJ_per_K2_per_mol_of_atoms": 1.12, "density_g_per_cm3": 8.05, "volume_Å3_per_atom": 20.79, "magnetic_order": "none", "formation_energy_with_spin_orbit_eV_per_atom": -0.052, "band_gap_with_spin_orbit_eV": 0.0, "states_at_fermi_level_with_spin_orbit_per_eV_per_atom": 0.47, "dimensions_of_bonding": 3, "is_polar": false, "nearest_neighbours_Å": {"Co–Sb": 2.5, "Ni–Sb": 2.58}, "neighbours": {"Co": "6 Sb at 2.50 Å [octahedron, angles 83 to 94°]", "Ni": "6 Sb at 2.58 Å [octahedron, angles 81 to 99°]", "Sb": "2 Co at 2.50 Å, 1 Ni at 2.58 Å and 1 Sb at 3.16 Å"}, "shortest_distances_of_other_pairs_Å": {"Co–Co": 3.75}, "lowest_mixture_of_other_formulas": [{"formula": "CoSb3", "space_group": "Im-3", "share_of_atoms": 0.741, "formation_energy_eV_per_atom": -0.142, "structure_is_from": "the Materials Project"}, {"formula": "NiSb", "space_group": "P6_3/mmc", "share_of_atoms": 0.222, "formation_energy_eV_per_atom": -0.255, "structure_is_from": "the Materials Project"}, {"formula": "Co", "share_of_atoms": 0.037}], "energy_above_that_mixture_meV_per_atom": 107}, "structure": {"cell": {"a": 6.493, "c": 5.126}, "sites": [["Co", "2c", "1/3", "2/3", 0], ["Ni", "1b", 0, 0, 0.5], ["Sb", "6k", 0.3489, 0, 0.2583]], "relaxed_in": "r²SCAN", "before_relaxation": {"source": "a calculated one from the Alexandria database", "space_group": "P-31m", "cell": {"a": 6.524, "c": 5.176}, "sites": [["Co", "2c", "1/3", "2/3", 0], ["Ni", "1b", 0, 0, 0.5], ["Sb", "6k", 0.3492, 0, 0.2594]]}}, "notes_on_the_results": {"notes": ["The formation energy is relative to ferromagnetic fcc Co (lower in r²SCAN than its usual form), ferromagnetic fcc Ni and rhombohedral Sb.", "No lower state came from starting with parallel or opposed spins."]}, "run_times": {"relaxation_and_ground_state": ["The learned potential PET-OMat, first guess at the structure, which DFT may not use (9 atoms): 10 s on 4 vCPUs (AMD EPYC).", "r²SCAN single point, 8 runs (9 atoms): from 7 s (252 k-points, light settings) to 25 s (252 k-points, spin-polarised, light settings) on 4 vCPUs (Intel Xeon), summing to 1.9 min.", "r²SCAN single point, 4 runs (18 atoms, spin-polarised, light settings): from 18 s (144 k-points) to 45 s (126 k-points) on 16 vCPUs, summing to 2.4 min.", "r²SCAN relaxation, 2 runs (9 atoms): 13 s (252 k-points, 6 steps) and 17 s (640 k-points, 5 steps) on 16 vCPUs (Intel Xeon).", "r²SCAN single point with band energies (9 atoms, 288 k-points, bands at 157 k-points): 6 s on 16 vCPUs (AMD EPYC).", "r²SCAN single point with density of states (9 atoms, 150 k-points, 1,200-point k-mesh for the density of states): 7 s on 16 vCPUs (AMD EPYC).", "r²SCAN+SOC single point with density of states (9 atoms, 150 k-points, 1,200-point k-mesh for the density of states): 30 s on 16 vCPUs (Intel Xeon).", "Together these used 66 vCPU-minutes."]}}